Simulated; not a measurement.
{"formula": "Zr2Ru5ZnSi2", "space_group": "P4/mbm", "property": "Mössbauer parameters", "of": {"nucleus": "99Ru"}, "method": {"name": "r²SCAN", "program": "dft", "known_error": "In our tests its isomer shifts missed 11 measured ones by 0.06 mm/s on average, of a range of 1.9."}, "notes": ["The parameters are for atoms at rest. Velocities are for the γ ray of 89.4 keV. The coupling is eQVzz, for the excited level's tabulated quadrupole moment Q of +231 mb (Stone, IAEA, INDC(NDS)-0833, 2021). A site's number counts its element's sites in the structure's order.", "The isomer shift is against Ru metal, from the density at the nucleus by a straight line that is fitted to the measured shifts of 11 sites. Four of those are complex ions, which we calculated in salts of our own choice. We haven't compared this nucleus's calculated couplings with measured ones."], "structure": {"cell": {"a": 9.644, "c": 3.22}, "sites": [["Zr", "4g", 0.1725, 0.6725, 0], ["Ru", "2c", 0, 0.5, 0.5], ["Ru", "8j", 0.0657, 0.2077, 0.5], ["Zn", "2a", 0, 0, 0], ["Si", "4g", 0.3709, 0.8709, 0]], "relaxed_in": "r²SCAN", "starting_structure": "a calculated one from the Alexandria database"}, "values": {"sites": {"Ru1": {"isomer_shift_mm_per_s": -0.21, "quadrupole_coupling_mm_per_s": 0.78, "Vzz_1e21_V_per_m2": 10.1, "asymmetry": 0.02, "Vzz_axis": "along c"}, "Ru2": {"isomer_shift_mm_per_s": -0.38, "quadrupole_coupling_mm_per_s": -0.34, "Vzz_1e21_V_per_m2": -4.42, "asymmetry": 0.74, "Vzz_axis": "at right angles to c"}}, "mean_isomer_shift_mm_per_s": -0.35}, "ground_state": {"method": "r²SCAN", "program": "dft", "energy_above_hull_meV_per_atom": 25, "magnetic_order": "none"}, "notes_on_the_results": {"notes": ["By Löwdin's projections, Ru1's d orbitals hold 7.52 electrons, and dxy + dx²−y² − (dxz + dyz)/2 − dz² is +0.10, with z along the axis of Vzz; Ru2's d orbitals hold 7.56 electrons, and dxy + dx²−y² − (dxz + dyz)/2 − dz² is −0.08, with z along the axis of Vzz. These counts move charge from anions to cations, so they compare only between sites with like neighbours, and to about 0.03 electron. A positive imbalance makes Vzz more positive, but uneven p orbitals, which aren't counted, often outweigh it."]}, "run_times": {"this_property": ["r²SCAN single point with electric field gradients, 2 runs (20 atoms): 11 s (288 k-points) and 35 s (640 k-points) on 16 vCPUs.", "r²SCAN single point (20 atoms, 288 k-points): 22 s on 16 vCPUs (Intel Xeon).", "Together these used 18 vCPU-minutes."]}}